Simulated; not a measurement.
{"series": "Nb adatoms on faces of Ta", "what_changes": "the face", "about": "These values are gathered from the members' own records, and the series may have further members that aren't given here. A pair of members is compared in the methods that have both. The methods disagree on it if two put it in opposite orders, each by more than any stated margin, and it's otherwise too close to tell if one is within that margin. Signs are counted likewise. A percentage is null where the mean size is within the margin. Agreement between methods doesn't show that they're right.", "quantities": [{"quantity": "barrier for hopping, in the easiest direction, in eV", "methods_and_checks": ["Plane-wave PAW in the DFT code. Sites and paths were searched on a learned potential that was corrected to each member's first method, and were converged in every semilocal one, while any hybrid's values are single points. A barrier for hopping is the highest saddle on the lowest route that was found from the adatom's lowest site to a copy of it, less that site's energy. On flat faces, mostly of metals, r²SCAN+rVV10's barriers have a median error of 26% against 87 measurements, which misses our mark of 20%."], "members": [{"member": "Ta(100)", "r²SCAN+rVV10": 0.693, "PBEsol": 0.84, "RPBE": 0.827}, {"member": "Ta(110)", "note": "Its own record lists a doubt.", "r²SCAN+rVV10": 0.414, "PBEsol": 0.443, "RPBE": 0.455}], "agreement": {"margin": 0.02, "all methods": {"on_each_member's_sign": {"agree": 2, "disagree": 0}, "on_each_pair's_order": {"agree": 1, "disagree": 0}}, "PBEsol against r²SCAN+rVV10": {"on_each_member's_sign": {"agree": 2, "disagree": 0}, "on_each_pair's_order": {"agree": 1, "disagree": 0}, "mean_difference": 0.088, "mean_absolute_difference_as_percent_of_the_mean_size": 15.9, "mean_absolute_difference_in_changes_between_members_as_percent_of_their_mean_size": 42.3}, "RPBE against r²SCAN+rVV10": {"on_each_member's_sign": {"agree": 2, "disagree": 0}, "on_each_pair's_order": {"agree": 1, "disagree": 0}, "mean_difference": 0.0875, "mean_absolute_difference_as_percent_of_the_mean_size": 15.8, "mean_absolute_difference_in_changes_between_members_as_percent_of_their_mean_size": 33.3}}}, {"quantity": "adsorption energy, in eV", "methods_and_checks": ["Plane-wave PAW in the DFT code. Sites and paths were searched on a learned potential that was corrected to each member's first method, and were converged in every semilocal one, while any hybrid's values are single points. An adsorption energy is from the clean slab and the free atom, and is negative where the atom binds. Against 26 measured adsorption energies of metal atoms, nearly all on metals, r²SCAN+rVV10's median error is 26% (0.53 eV; always guessing the measured median gives 15%), and it binds too strongly in 21. That misses our mark of 10%."], "members": [{"member": "Ta(100)", "r²SCAN+rVV10": -6.094, "PBEsol": -7.111, "RPBE": -5.846}, {"member": "Ta(110)", "note": "Its own record lists a doubt.", "r²SCAN+rVV10": -5.845, "PBEsol": -6.549, "RPBE": -5.47}], "agreement": {"margin": 0.02, "all methods": {"on_each_member's_sign": {"agree": 2, "disagree": 0}, "on_each_pair's_order": {"agree": 1, "disagree": 0}}, "PBEsol against r²SCAN+rVV10": {"on_each_member's_sign": {"agree": 2, "disagree": 0}, "on_each_pair's_order": {"agree": 1, "disagree": 0}, "mean_difference": -0.861, "mean_absolute_difference_as_percent_of_the_mean_size": 14.4, "mean_absolute_difference_in_changes_between_members_as_percent_of_their_mean_size": 125.7}, "RPBE against r²SCAN+rVV10": {"on_each_member's_sign": {"agree": 2, "disagree": 0}, "on_each_pair's_order": {"agree": 1, "disagree": 0}, "mean_difference": 0.312, "mean_absolute_difference_as_percent_of_the_mean_size": 5.2, "mean_absolute_difference_in_changes_between_members_as_percent_of_their_mean_size": 51.0}}}]}